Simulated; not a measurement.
{"formula": "Ti2Mn3Ru", "space_group": "P6_3/mmc", "property": "magnetocrystalline anisotropy and orbital moments", "method": {"name": "r²SCAN with spin–orbit coupling, in the projected form, by second variation, summed by tetrahedra, without the spins' canting", "program": "dft", "known_error": "On 20 ferromagnetic metals in our tests, given their measured structures and orders, it had the measured easy direction for 16 and the anisotropy constant within a factor of two for 10, but another order can reverse its sign. r²SCAN has no unique form for spins that can tilt. On 60 random magnets with small cells, in the DFT code but with smearing, older PAW data and coarser k-meshes, the spin–orbit part in its multicollinear form, which we trust less, differed from the projected form's by a median of 21%, and had the other sign for 6."}, "notes": ["The anisotropy is for 0 K, and includes the dipolar energy. We haven't tested the orbital moments against measurements.", "The remaining notes are on the crystal's structure and ground state.", "A non-collinear magnetic order, of which none was calculated, may be lower.", "r²SCAN can give a metal moments that are too large, or that the real one lacks, and can choose the wrong order."], "caution": "Some of these results are doubtful; see the notes after them.", "structure": {"cell": {"a": 4.899, "c": 8.155}, "sites": [["Ti", "4f", "1/3", "2/3", 0.0682], ["Mn", "6h", 0.8272, 0.6544, 0.25], ["Ru", "2a", 0, 0, 0]], "relaxed_in": "r²SCAN", "starting_structure": "a calculated one from the Alexandria database"}, "values": {"anisotropy_constant_MJ_per_m3": 0.08, "anisotropy_energy_meV_per_magnetic_atom": 0.014, "easy_axis": "a", "hard_axis": "[120]", "direction_is_clear_of_the_k_point_error": true, "orbital_moments_μB": {"spins along a": {"Ti": -0.007, "Mn": 0.008, "Ru": -0.013}, "spins along c": {"Ti": -0.007, "Mn": 0.006, "Ru": -0.006}}}, "ground_state": {"method": "r²SCAN", "program": "dft", "energy_above_hull_meV_per_atom": null, "magnetic_order": "antiferromagnetic"}, "notes_on_the_results": {"notes": ["In the calculated order, spins are opposed in 2/3 of the Mn–Mn pairs at 2.36 Å and in none at 2.54 Å. The real crystal's pattern can be another.", "Spin–orbit coupling is added to the collinear state by second variation. In r²SCAN the spin moments within atomic spheres are Ti ±0.47, Mn ±2.62, Ru ±0.10 μB. The magnetic atoms are taken to be those of Mn.", "The easiest direction is a. Spins along c cost 0.0140 meV per magnetic atom more, and along [120], the hardest, 0.1570. The barrier between the first two is K = 0.080 MJ/m³, to within about 0.017 from the k-points and how they are summed. The order has less symmetry than the crystal, and this is for the domain whose spins are reversed by the shortest step along [110] and kept by that along a.", "In meV per magnetic atom, the energy along c less that along a is made of −0.0172 from spin–orbit coupling in second variation with smearing, +0.0037 from removing the smearing and +0.0276 from the dipolar fields between the atoms (without a sample's shape). Half the change in each element's spin–orbit energy is Ti −0.0157, Mn −0.0406, Ru +0.0415. That splits what two elements cause together equally between them, and would add up to the first part if second order were exact.", "Orbital moments are means over a site's atoms, projected on orthogonalised (Löwdin) atomic orbitals, in second variation, and positive where parallel to the atom's spin.", "The elements' parts nearly cancel, so second variation may be far off a self-consistent result.", "The dipolar part is summed over the spin density of the run without spin–orbit coupling. It leaves out each atom's field on itself, taking an atom to be all the points that lie nearest to it. With touching spheres as the atoms, it would be +0.0247 meV per magnetic atom, in place of +0.0276.", "In its projected form, r²SCAN sees the spin density only along the direction that is being tested, so a tilt of the spins away from that direction has no exchange field. Symmetry lets the spins cant when they lie along some of these directions. The projected form leaves out the energy of that canting, which can exceed the whole anisotropy, and reverse its sign.", "The finest k-mesh has 1,024 points. The directions' energies are summed on it by tetrahedra, which have no smearing but converge more slowly with the k-mesh. The density, the spin and orbital moments and the elements' shares have a Gaussian smearing of 0.1 eV. The PAW data and the cutoff, of 528 eV, are the defaults of the DFT code.", "The remaining notes are on the crystal's structure and ground state.", "In its magnetic order, a distortion strains the crystal by up to 1.1% and shifts atoms by up to 0.06 Å, which is averaged out in the structure that is given.", "The energy above the hull isn't given."]}, "run_times": {"this_property": ["r²SCAN single point (24 atoms, 128 k-points, spin-polarised): 56 s on 8 vCPUs (Intel Xeon).", "NumPy and SciPy, dipolar sum over the spin density: 11 s on 8 vCPUs (Intel Xeon).", "r²SCAN single point with force-theorem magnetic anisotropy, continued from the converged state (24 atoms, 128 k-points, 1,024-point k-mesh for the non-self-consistent bands, spin-polarised): 14 min on 8 vCPUs (Intel Xeon).", "Together these used 2.0 vCPU-hours."]}}